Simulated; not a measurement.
{"formula": "ZnO", "space_group": "P4_2/mnm", "property": "relaxed structure and formation energy", "method": {"name": "r²SCAN", "program": "dft", "known_error": "On oxides and halides in our tests, it missed measured formation enthalpies by 0.07 eV per atom and volumes by 1% on average. Its competing phases and elements may have used any of our builds. Put on one zero, their energies agreed within 0.13 meV per atom in nine of ten, but about one magnetic run in fifty ended in another state."}, "notes": ["A learned potential took the relaxation's first steps, and DFT finished it. No distortion of lower symmetry was looked for, except any that an order of spins or orbitals brings, so the crystal may be unstable against one.", "The hull is built from a list of measured and predicted phases of these elements, in the same method. Most of those were relaxed by a learned potential and then loosely by DFT, which in a few left the potential's cell as it was.", "The formation energy is relative to hcp Zn and O₂ molecules.", "The relaxed crystal is itself among the listed phases, one from the Materials Project.", "The gap of an oxide of Zn, Cd, In or tetravalent Sn in r²SCAN is often half the real one."], "structure": {"cell": {"a": 5.513, "c": 3.249}, "sites": [["Zn", "4f", 0.1817, 0.1817, 0], ["O", "4g", 0.1826, 0.8174, 0]], "relaxed_in": "r²SCAN", "before_relaxation": {"source": "a calculated one from the Open Quantum Materials Database", "space_group": "P4_2/mnm", "cell": {"a": 5.566, "c": 3.262}, "sites": [["Zn", "4f", 0.1805, 0.1805, 0], ["O", "4g", 0.1831, 0.8169, 0]]}}, "values": {"formation_energy_eV_per_atom": -1.604, "energy_above_hull_meV_per_atom": 33, "cohesive_energy_eV_per_atom": 3.76, "band_gap_eV": 1.21, "gap_is_direct": true, "least_direct_gap_eV": 1.21, "density_g_per_cm3": 5.47, "volume_Å3_per_atom": 12.34, "magnetic_order": "none", "dimensions_of_bonding": 3, "is_polar": false, "nearest_neighbours_Å": {"Zn–O": 1.94}, "neighbours": {"Zn": "4 O (2 at 1.94 and 2 at 2.01 Å) [ZnO₄ tetrahedron, angles 90 to 114°]", "O": "4 Zn (2 at 1.94 and 2 at 2.01 Å)"}, "shortest_distances_of_other_pairs_Å": {"Zn–Zn": 2.83}, "lowest_mixture_of_other_formulas": [{"formula": "ZnO2", "space_group": "Pa-3", "share_of_atoms": 0.75, "formation_energy_eV_per_atom": -0.887, "structure_is_from": "the Materials Project"}, {"formula": "Zn", "share_of_atoms": 0.25}], "energy_above_that_mixture_meV_per_atom": -938}, "measured": ["Measured on ZnO (wurtzite, P63mc): band gap 3.2 eV.", "Measured on ZnO (P63mc): band gap 3.44 eV (0 K, direct).", "Measured on ZnO (P63mc): band gap 3.2 eV (bulk).", "Measured on ZnO (P63mc): band gap 3.44 eV (0 K).", "Measured on ZnO (phase not stated): band gap 3.35 eV (bulk, listed as optical band gap).", "Measured on ZnO (wurtzite, P63mc): band gap 3.37 eV (bulk).", "Measured on ZnO (P63mc): cohesive energy 174 kcal/mol, or 3.77 eV per atom.", "Measured on ZnO (P63mc): cohesive energy 174 kcal/mol (four-coordinate structure).", "Measured on ZnO (hexagonal, P63mc): cohesive energy 724 kJ/mol (atomization energy at 0 K).", "Measured on ZnO (wurtzite, P63mc): density 5.7 g/cm³ (300 K).", "Measured on ZnO (P63mc): density 5.6 g/cm³ (pigment).", "Measured on ZnO (P63mc): density 5.67 g/cm³ (298 K).", "Measured on ZnO (hexagonal, P63mc): formation enthalpy -348 kJ/mol, or -1.8 eV/atom (293 K).", "Measured on ZnO (P63mc): formation enthalpy -348 kJ/mol (298 K).", "Measured on ZnO (hexagonal, P63mc): formation enthalpy -1.816 eV/atom (298 K).", "Measured on ZnO (P63mc): volume 11.80 Å³/atom (diffraction).", "Measured on ZnO (P63mc): volume 11.90 Å³/atom (293 K, diffraction)."], "notes_on_the_results": {"notes": ["Through its 4 O, Zn shares an edge with 1 Zn, and corners with 10 Zn (Zn–O–Zn 113 to 114°).", "The crystal lies 33 meV per atom above another structure of this formula, a measured one (COD 2300450) in space group P6_3mc. That structure has a formation energy of −1.636 eV per atom and 11.8 Å³ per atom, and is listed with 4 atoms in its primitive cell. On its own mesh of k-points, that structure's gap is 1.2 eV in r²SCAN.", "No moments survive from a start with parallel spins.", "The band gap is direct, at Γ."]}, "run_times": {"relaxation_and_ground_state": ["The learned potential PET-MAD, first guess at the structure, which DFT may not use (8 atoms): 12 s on 4 vCPUs (AMD EPYC).", "r²SCAN single point, 2 runs (8 atoms): 7 s (80 k-points, spin-polarised) and 7 s (384 k-points) on 4 vCPUs (AMD EPYC).", "r²SCAN relaxation (8 atoms, 80 k-points, 5 steps): 8 s on 4 vCPUs (AMD EPYC).", "r²SCAN single point with band energies, 2 runs (8 atoms, 80 k-points): 6 s (bands at 3 k-points) and 10 s (bands at 77 k-points) on 4 vCPUs (AMD EPYC).", "Together these used 3.3 vCPU-minutes."]}}